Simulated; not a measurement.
{"formula": "GeSi2As4", "space_group": "I-42m", "property": "phonon spectrum", "method": {"name": "harmonic phonons by finite displacements in r²SCAN", "program": "The DFT code for the forces and phonopy 4.13 for the dynamical matrices, with our own scripts for the force constants, their interpolation and the sums", "known_error": "In our tests of r²SCAN on insulators without moments, the highest optical frequency at Γ, without any longitudinal shift, was typically 1.3% from the measured one (91 crystals) and the entropy at 298 K 1.2% (62), with nine in ten within about 6 and 4%, but one soft polar mode was 30% too low. Those tests had phonopy's usual interpolation, and not this one, which hasn't been tested against measurement. It's least sure for the softest sound waves, which it can make too stiff or too soft, and so for the displacements, above all in layers, chains or molecules."}, "notes": ["The force constants are from frozen waves at 4 distinct wavevectors, on a superlattice that is at least 10 Å across.", "The LO–TO splitting is from Born charges and ε∞ found by perturbation theory with r²SCAN.", "The optical frequencies at Γ are without the shift of the longitudinal modes.", "The sums over the modes are given whether or not the crystal survives to each temperature, and leave out anharmonicity and thermal expansion.", "An instability between the calculated wavevectors could be missed, as could a weak one to a uniform strain.", "The Debye temperature is that of a Debye spectrum with the same mean frequency, and can lie far from the usual one, which rests on the sound waves.", "Wavevectors q are in the reciprocal axes of the conventional cell."], "caution": "The crystal's structure or ground state is in some doubt; see the notes after the results.", "structure": {"cell": {"a": 5.351, "c": 10.92}, "sites": [["Ge", "2a", 0, 0, 0], ["Si", "4d", 0, 0.5, 0.25], ["As", "8i", 0.2219, 0.2219, 0.3837]], "relaxed_in": "r²SCAN", "starting_structure": "a calculated one from the Alexandria database"}, "values": {"has_imaginary_modes": false, "highest_frequency_cm-1": 433, "optical_frequencies_at_gamma_cm-1": [97, 97, 132, 132, 139, 151, 161, 196, 213, 231, 259, 259, 341, 341, 353, 367, 367, 427], "highest_longitudinal_frequency_at_gamma_cm-1": 433, "frequencies_at_zone_boundary_cm-1": {"q = (1/2, 1/2, 0)": [48, 68, 70, 87, 88, 95, 114, 136, 150, 184, 205, 207, 239, 265, 265, 349, 352, 361, 380, 395, 396], "q = (1/2, 0, 1/2)": [66, 78, 100, 102, 115, 119, 123, 138, 148, 168, 170, 196, 234, 264, 267, 354, 355, 361, 362, 373, 375], "q = (0, 0, 1)": [67, 67, 80, 80, 102, 112, 117, 117, 117, 166, 203, 211, 244, 265, 265, 337, 337, 352, 385, 385, 431]}, "dispersion_cm-1": {"(ζ, 0, 0)": {"ζ = 0": [0, 0, 0, 97, 97, 132, 132, 139, 151, 161, 196, 213, 231, 259, 261, 341, 342, 353, 367, 377, 427], "ζ = 1/4*": [44, 49, 63, 108, 109, 115, 124, 143, 147, 167, 188, 204, 232, 262, 262, 344, 345, 358, 364, 374, 407], "ζ = 1/2*": [73, 75, 81, 106, 116, 128, 130, 137, 140, 170, 173, 192, 235, 264, 266, 354, 357, 359, 364, 373, 376], "ζ = 3/4*": [73, 75, 90, 93, 100, 118, 119, 127, 132, 165, 193, 200, 240, 265, 267, 343, 347, 356, 374, 377, 411], "ζ = 1": [67, 67, 80, 80, 102, 112, 117, 117, 117, 166, 203, 211, 244, 265, 265, 337, 337, 352, 385, 385, 431]}, "(ζ, ζ, 0)": {"ζ = 0": [0, 0, 0, 97, 97, 132, 132, 139, 151, 161, 196, 213, 231, 259, 261, 341, 342, 353, 367, 377, 427], "ζ = 1/8*": [27, 33, 52, 98, 111, 117, 125, 146, 148, 165, 193, 208, 232, 260, 262, 342, 345, 356, 365, 375, 417], "ζ = 1/4*": [47, 63, 81, 93, 102, 113, 131, 132, 147, 172, 196, 201, 234, 262, 264, 349, 350, 362, 365, 373, 401], "ζ = 3/8*": [52, 77, 84, 85, 96, 98, 107, 140, 149, 179, 202, 204, 237, 264, 265, 350, 352, 361, 376, 385, 395], "ζ = 1/2": [48, 68, 70, 87, 88, 95, 114, 136, 150, 184, 205, 207, 239, 265, 265, 349, 352, 361, 380, 395, 396]}, "(0, 0, ζ)": {"ζ = 0": [0, 0, 0, 97, 97, 132, 132, 139, 154, 161, 196, 213, 235, 259, 259, 341, 341, 353, 367, 367, 433], "ζ = 1/4*": [22, 22, 36, 97, 97, 129, 129, 133, 144, 170, 199, 209, 237, 260, 260, 341, 341, 353, 368, 368, 432], "ζ = 1/2*": [42, 42, 69, 94, 94, 120, 122, 122, 133, 177, 202, 204, 241, 262, 262, 341, 341, 352, 374, 374, 431], "ζ = 3/4*": [58, 58, 87, 87, 97, 107, 118, 118, 124, 172, 202, 209, 243, 264, 264, 339, 339, 352, 382, 382, 431], "ζ = 1": [67, 67, 80, 80, 102, 112, 117, 117, 117, 166, 203, 211, 244, 265, 265, 337, 337, 352, 385, 385, 431]}}, "density_of_states": {"bin_width_cm-1": 25, "percent_of_modes": [0, 1, 8, 10, 14, 9, 5, 9, 2, 5, 10, 0, 0, 4, 18, 5, 1, 0]}, "mean_frequency_cm-1": 212, "mean_frequency_by_element_cm-1": {"Ge": 186, "Si": 322, "As": 164}, "debye_temperature_of_the_mean_frequency_K": 406, "widest_gap_cm-1": 70, "branch_groups": [{"branches": 12, "range_cm-1": [0, 213], "kinetic_energy_percent": {"As": 80, "Ge": 11}}, {"branches": 1, "range_cm-1": [231, 244], "kinetic_energy_percent": {"As": 54, "Ge": 46}}, {"branches": 2, "range_cm-1": [259, 267], "kinetic_energy_percent": {"Ge": 57, "As": 42}}, {"branches": 6, "range_cm-1": [337, 433], "kinetic_energy_percent": {"Si": 82, "As": 17}}], "zero_point_energy_meV_per_atom": 39.4, "vibrational_free_energy_meV_per_atom": {"50 K": 39, "100 K": 36, "200 K": 19, "298 K": -7, "600 K": -129, "1000 K": -349}, "vibrational_entropy_J_per_K_mol_atoms": {"50 K": 3.1, "100 K": 9.7, "200 K": 21.4, "298 K": 29.9, "600 K": 46.4, "1000 K": 58.9}, "isochoric_heat_capacity_J_per_K_mol_atoms": {"50 K": 6.2, "100 K": 13.2, "200 K": 20.1, "298 K": 22.5, "600 K": 24.3, "1000 K": 24.7}, "isochoric_specific_heat_at_298_K_J_per_g_K": 0.367, "mean_on_site_force_constant_N_per_m": {"Ge": 178, "Si": 188, "As": 150}, "rms_displacement_along_one_axis_at_298_K_Å": {"Ge": 0.091, "Si": 0.089, "As": 0.091}, "rms_displacement_along_one_axis_at_0_K_Å": {"Ge": 0.042, "Si": 0.05, "As": 0.042}, "rms_displacement_by_axis_at_298_K_Å": {"Ge": {"c": 0.084, "perpendicular to c": 0.095}, "Si": {"c": 0.092, "perpendicular to c": 0.087}, "As": {"c": 0.09, "perpendicular to c": 0.091}}}, "ground_state": {"method": "r²SCAN", "program": "dft", "energy_above_hull_meV_per_atom": 70, "magnetic_order": "none"}, "notes_on_the_results": {"notes": ["For the interpolation, each force constant, apart from the dipoles' part, which is summed by Ewald's method, is shared among its pair's periodic images, with weights that fall as the seventh power of their distance, and the shares are then adjusted to meet Born and Huang's conditions of rotational invariance and zero stress. That leaves the modes at the superlattice's own wavevectors as they were calculated.", "The zone's boundary is listed only where a wave doubles the cell. The softest mode there has 66% of its kinetic energy on As and 25% on Ge.", "The dispersion's lines are in the reciprocal axes of the conventional cell, and run from Γ up to the wave that doubles the primitive cell. A point with * is interpolated, which is least sure for the lowest branches, and can make a real mode imaginary, or an imaginary one real. At ζ = 0 the longitudinal modes have their shift for that direction.", "The remaining notes are on the crystal's structure and ground state.", "In r²SCAN, a gap as narrow as this crystal's is often half the real one, or less."]}, "run_times": {"this_property": ["r²SCAN single point (7 atoms, 8×8×8 k-mesh): 18 s on 4 vCPUs (AMD EPYC).", "r²SCAN single point, 29 runs: from 11 s (7 atoms, 8×8×8 k-mesh) to 64 s (14 atoms, 256 k-points) on 16 vCPUs, summing to 14 min.", "r²SCAN DFPT permittivity and Born charges with their ground state (7 atoms, 245 k-points, further k-points of its own for the field's response): 36 s on 16 vCPUs (AMD EPYC).", "phonopy, phonon spectrum and thermal properties from given force constants (7 atoms): 3 s on 4 vCPUs (Intel Xeon).", "phonopy, phonon spectrum and thermal properties from given force constants (7 atoms): 7 s on 1 vCPU (Intel Xeon).", "phonopy, phonon density of states from given force constants (7 atoms): 3 s on 1 vCPU (Intel Xeon).", "phonopy, phonon dispersion from given force constants (7 atoms): 1 s on 1 vCPU (Intel Xeon).", "Together these used 4.0 vCPU-hours."]}}